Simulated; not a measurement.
{"formula": "Y6PtS5", "space_group": "C2/m", "property": "surface energy and work function", "of": {"face": "(0 1 0)", "termination": "Y2S2, with Y2PtS at 1.99 Å beneath it as cut"}, "method": {"name": "r²SCAN on a slab", "program": "dft", "known_error": "In our r²SCAN tests, work functions were 0.2 eV too low on average and up to 0.7 (37 faces of 16 crystals), and five elements' mean surface energies within 21% of measurement; compounds' are untested."}, "notes": ["The surface stress is rough: in our test on one face of a metal, it went from 0.8 to 1.9 N/m with the mesh and the thickness.", "The cut breaks 18.1 Y–S (2.78 to 2.79 Å) bonds per nm², for the two new faces together.", "The slab is bare and stoichiometric. A learned potential (PET-OMat) chose its cut and starting positions, from which r²SCAN relaxed it. A reconstruction may have been missed, and no other thickness was tried.", "The values leave out spin–orbit coupling."], "values": {"surface_energy_J_per_m2": 1.14, "work_function_eV": 2.61, "tensile_surface_stress_averaged_over_directions_N_per_m": 0.1, "outer_atoms_move_out_from_slab_middle_A": {"S": 0.04, "Y": -0.12}}, "structure": {"cell": {"a": 6.864, "b": 11.88, "c": 6.836, "beta": 109.67}, "sites": [["Y", "4i", 0.2482, 0, 0.7504], ["Y", "8j", 0.2469, 0.1659, 0.2463], ["Pt", "2a", 0, 0, 0], ["S", "2d", 0, 0.5, 0.5], ["S", "4g", 0, 0.3342, 0], ["S", "4h", 0, 0.1712, 0.5]], "relaxed_in": "r²SCAN", "starting_structure": "a calculated one from the Alexandria database", "slab": {"atoms": 24, "thickness_A": 11.9, "surface_cell": {"a": 6.84, "b": 6.86, "gamma": 70.3}}}, "ground_state": {"method": "r²SCAN", "program": "dft", "energy_above_hull_meV_per_atom": 0, "magnetic_order": "none"}, "run_times": {"this_property": ["The learned potential PET-OMat, first guess at the structure, which DFT may not use (12 atoms): 7 s on 4 vCPUs (AMD EPYC).", "The learned potential PET-OMat, screening and relaxations of candidate slabs, 3 runs (at most 112 atoms): from 24 s (1 face) to 5.3 min (17 faces) on 16 vCPUs (AMD EPYC), summing to 6.2 min.", "r²SCAN relaxation in a fixed cell, 3 runs (cell with vacuum, 5 steps): from 50 s (48 atoms, 20 k-points) to 75 s (24 atoms, 36 k-points) on 16 vCPUs, summing to 3.3 min.", "r²SCAN single point, 6 runs: from 27 s (24 atoms, 64 k-points, cell with vacuum) to 59 s (48 atoms, 35 k-points, cell with vacuum) on 16 vCPUs (AMD EPYC), summing to 3.9 min.", "Together these used 3.6 vCPU-hours.", "These runs were for 3 cuts of its faces together."]}}